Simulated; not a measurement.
{"formula": "Fe3Ni3Ir2", "space_group": "Immm", "property": "plasma frequency and Fermi velocity", "method": {"name": "r²SCAN", "program": "The DFT code and BoltzTraP2 26.3.1", "known_error": "In our tests on 28 metals, its plasma frequencies missed the measured ones by 13% in the median and were mostly too high, most of all in the magnets Fe and FeSn, at 1.7 and 2.6 times the measured."}, "notes": ["BoltzTraP2 interpolated the bands from 3425 irreducible k-points. The sums over the Fermi surface are at 300 K, without spin–orbit coupling. The plasma frequency is Drude's, unscreened. All electrons are taken to have one mean free path λ, which isn't calculated. Correlations that make electrons heavier are left out.", "These are the figures of the magnetic order that is given, and can change much with that order.", "The remaining notes are on the crystal's structure and ground state.", "r²SCAN puts the magnetic metals Cr, Fe and Co too low in energy beside many of their compounds, so one that has been made can seem unstable, most of all where that element is among its competing phases.", "r²SCAN can give a metal moments that are too large, or that the real one lacks, and can choose the wrong order."], "structure": {"cell": {"a": 3.739, "b": 3.721, "c": 13.944}, "sites": [["Fe", "2a", 0, 0, 0], ["Fe", "4j", 0.5, 0, 0.1215], ["Ni", "2c", 0.5, 0.5, 0], ["Ni", "4j", 0.5, 0, 0.3798], ["Ir", "4i", 0, 0, 0.2501]], "relaxed_in": "r²SCAN", "starting_structure": "a calculated one from the Alexandria database"}, "values": {"plasma_frequency_eV": 3.77, "rms_fermi_velocity_1e5_m_per_s": 2.68, "resistivity_times_mean_free_path_1e-16_ohm_m2": 10.6, "lowest_plasma_frequency_eV": 1.89, "highest_plasma_frequency_eV": 4.45, "resistivity_times_mean_free_path_along_best_axis_1e-16_ohm_m2": 7.74, "resistivity_times_mean_free_path_along_worst_axis_1e-16_ohm_m2": 29.2}, "ground_state": {"method": "r²SCAN", "program": "dft", "energy_above_hull_meV_per_atom": 106, "magnetic_order": "antiferromagnetic"}, "notes_on_the_results": {"notes": ["The plasma frequency is 4.45 eV along a, 4.40 along b and 1.89 along c, with a root mean square of 3.77. On their own k-mesh, these sums have 0.92 states per eV and atom at the Fermi level.", "The resistivity times λ is 7.74 × 10⁻¹⁶ Ω m² along a, 8.38 along b and 29.2 along c, with a harmonic mean of 10.6."]}, "run_times": {"this_property": ["r²SCAN single point with band energies, 28 runs (16 atoms, 462 k-points, spin-polarised): from 32 s (bands at 88 k-points) to 68 s (bands at 312 k-points) on 16 vCPUs (AMD EPYC), summing to 25 min.", "BoltzTraP2, band interpolation and Boltzmann transport, 4 runs (16 atoms, 34 bands): from 6 s (88 irreducible k-points) to 17 s (1,296 irreducible k-points) on 4 vCPUs (AMD EPYC), summing to 41 s.", "BoltzTraP2, band interpolation and Boltzmann transport (16 atoms, 34 bands, 3,425 irreducible k-points): 51 s on 32 vCPUs (Intel Xeon).", "Together these used 7.2 vCPU-hours."]}}